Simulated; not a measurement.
{"formula": "BiGaAl2Se6", "space_group": "C2/c", "property": "refractive index and optical absorption", "method": {"name": "r²SCAN+rVV10 by independent particles, moved to HSE06's gap, without excitons, local fields, phonons or spin–orbit coupling", "program": "dft", "known_error": "In our tests on 54 crystals with direct gaps over 1.2 eV, it missed the refractive index measured below the gap by 3% on average, while Abbe numbers were about a quarter too high, and absorption near the edge was often only half the measured."}, "notes": ["Local fields would lower the index and the absorption most for light polarised perpendicular to its layers. In our tests on four layered semiconductors, that index less the one within the layers was 0.2 to 0.6 too high, so a large birefringence may be half the real one, and a small one many times too small or of the wrong sign. If p, d or f levels of Bi form a band edge, spin–orbit coupling mixes them, which can brighten a weak or forbidden transition, though not one that parity forbids, and can shrink the spread between polarisations.", "The onsets share the error of HSE06's gap. In our tests on 56 compounds of Tl, Pb or Bi, HSE06 without spin–orbit coupling missed the measured gap by 0.5 eV on average, and was usually too wide.", "Coordinates of k are in the reciprocal axes of the conventional cell.", "The remaining notes are on the crystal's structure and ground state.", "Without spin–orbit coupling, the gap in r²SCAN+rVV10 of a compound of Pb, Bi or Po can be far wider than the real one, as it is in PbTe and Bi₂Te₃.", "With spin–orbit coupling a gap in r²SCAN+rVV10 is usually too narrow, so it needn't be nearer the real one than the gap without."], "caution": "Some of these results are doubtful; see the notes after them.", "structure": {"cell": {"a": 13.541, "b": 12.949, "c": 6.958, "beta": 112.06}, "sites": [["Bi", "4e", 0, 0.09, 0.25], ["Ga", "4e", 0, 0.8203, 0.25], ["Al", "8f", 0.0723, 0.413, 0.1248], ["Se", "8f", 0.1221, 0.4277, 0.5018], ["Se", "8f", 0.1274, 0.2503, 0.0683], ["Se", "8f", 0.129, 0.0663, 0.6891]], "relaxed_in": "r²SCAN+rVV10", "starting_structure": "a calculated one from the Alexandria database"}, "values": {"refractive_index_at_long_wavelengths": 2.61, "electronic_permittivity": 6.82, "refractive_index_at_589_nm": 2.86, "refractive_index_at_589_nm_by_polarisation": {"nearly perpendicular to the bc plane": 2.75, "along b": 2.85, "at 7° from c": 2.99}, "birefringence_at_long_wavelengths": 0.17, "birefringence_at_589_nm": 0.244, "abbe_number": null, "onset_of_direct_absorption_at_1_per_μm_eV": 2.69, "onset_above_band_gap_eV": 0.14, "onset_of_direct_absorption_at_10_per_μm_eV": 3.19, "direct_absorption_at_589_nm_per_μm": 0, "efficiency_of_an_ideal_solar_cell_0.5_μm_thick_by_direct_absorption_percent": 8.3}, "ground_state": {"method": "r²SCAN+rVV10", "program": "dft", "energy_above_hull_meV_per_atom": 60, "magnetic_order": "none"}, "notes_on_the_results": {"notes": ["Every transition is moved up by 0.40 eV, which makes the least direct gap 2.66 eV, as in HSE06. The band gap in HSE06 is 2.54 eV, and without phonons nothing is absorbed between the two.", "The transition across r²SCAN+rVV10's least direct gap, at a point near k = (0.61, 0, −0.06), is weak: its Kane energy 2|p|²/m is 0.33 eV, as a mean over polarisations. The first transition at that point whose mean Kane energy is 1 eV or more lies 0.59 eV higher.", "Some polarisation reaches 1 per μm at 2.66 eV, and at 2.82 eV all of them do, a spread of 0.17 eV. The first polarisation lies at 50° from a and the last along b, 90° apart.", "Up to 10 eV, the mean ε₂, smoothed by 0.1 eV, has peaks of 9.5 at 3.8 eV, 10 at 4.7 eV and 7.7 at 7.5 eV.", "The mean index rises by 0.2748 from 656 to 486 nm, for an Abbe number of 6.8, which doesn't count, since the crystal absorbs at or near those wavelengths.", "Sunlight (AM1.5G) offers 5.7 mA/cm² above the band gap of 2.54 eV, of which a film 500 nm thick on a mirror, with no reflection at its front, absorbs 4.1 by direct transitions. With only the radiative loss of a perfect absorber with that gap, a film's efficiency would be 8.3%.", "Spin–orbit coupling, which is left out, narrows the least direct gap by 0.70 eV, and may move the onsets by as much. The absorption at 589 nm could then be much stronger. A solar cell's efficiency could be far from this one."]}, "run_times": {"this_property": ["HSE06 single point with band energies (20 atoms, 18 k-points, bands at 8 k-points): 36 s on 32 vCPUs (AMD EPYC).", "r²SCAN+rVV10 single point with independent-particle optics (20 atoms, 32 k-points, 16-point k-mesh for the optics, 230 bands, k·p interpolation between the k-points): 49 s on 16 vCPUs (AMD EPYC).", "r²SCAN+rVV10 single point with independent-particle optics (20 atoms, 32 k-points, 1 k-point for the optics, 37 empty bands): 23 s on 16 vCPUs (AMD EPYC).", "Together these used 38 vCPU-minutes."]}}